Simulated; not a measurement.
{"formula": "Ag2BeGeSe4", "space_group": "I-4", "property": "band gap", "method": {"name": "HSE06, without phonons or spin–orbit coupling, but for the values that name the coupling", "program": "dft", "known_error": "In our tests on 80 compounds of Cu or Ag, HSE06 missed the measured gap by 0.35 eV on average, and was usually too narrow."}, "values": {"band_gap_eV": 1.69, "gap_type": "direct", "valence_top_at": "Γ", "conduction_bottom_at": "Γ", "least_direct_gap_eV": 1.69, "band_gap_with_spin_orbit_eV": 1.64}, "structure": {"cell": {"a": 5.936, "c": 10.445}, "sites": [["Ag", "2a", 0, 0, 0], ["Ag", "2c", 0, 0.5, 0.25], ["Be", "2b", 0, 0, 0.5], ["Ge", "2d", 0, 0.5, 0.75], ["Se", "8g", 0.2023, 0.2414, 0.6182]], "relaxed_in": "r²SCAN", "starting_structure": "a calculated one from the Alexandria database"}, "ground_state": {"method": "r²SCAN", "program": "dft", "energy_above_hull_meV_per_atom": 8, "band_gap_eV": 1.13, "magnetic_order": "none"}, "notes_on_the_results": {"notes": ["The gap with spin–orbit coupling is HSE06's, less the 0.05 eV that the coupling takes from the gap in r²SCAN on this structure."]}, "run_times": {"this_property": ["HSE06 single point with band energies (8 atoms, 75 k-points, bands at 3 k-points): 49 s on 16 vCPUs (AMD EPYC).", "r²SCAN+SOC single point with band energies (8 atoms, 4×4×4 k-mesh, with a search for the band edges): 99 s on 16 vCPUs (AMD EPYC).", "Together these used 39 vCPU-minutes.", "Of these, the runs added for a study of the band edges with spin–orbit coupling used 26 vCPU-minutes."]}}